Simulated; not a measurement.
{"step": "CH2CCHC* → CH2CCC* + H*", "face": "CoSi(100)", "about": "Part of a network of reactions for the thermal atomic layer deposition of CoSi on itself. The slab was cut from the crystal at rev-vdW-DF2's lattice (a = 4.419 Å), and is 7.5 Å thick, with its lowest 50% of atoms held and Co and Si outermost. In rev-vdW-DF2 it had the lowest surface energy, by only 1 to 3%, of 29 endings of 6 low-index faces that aren't polar, each in its smallest cell, at chemical potentials midway between those of the film's equilibria with its two neighbouring solids. In rev-vdW-DF2's tests of this slab with Cl, CO and an adatom, a finer k-mesh than the energies' moved an energy of adsorption by up to 0.008 eV (0.5%), a wider cell (where the site was the same) by 0.005 eV (0.3%), and more held layers by 0.01 eV (0.7%), where the percentages are of those energies' mean size. The clean slab has no moment in rev-vdW-DF2, but r²SCAN+rVV10 has a magnetic state that is 20 meV an atom lower, which isn't used.", "method": "Plane-wave PAW DFT in our DFT code. rev-vdW-DF2 made the structures and vibrations, from starts that learned potentials proposed, and r²SCAN+rVV10, optB88-vdW and RPBE are single points on those structures. optB88-vdW is close kin to rev-vdW-DF2, so their agreement shows little, and RPBE has no dispersion, so it binds large fragments too weakly. A star marks what is adsorbed. Each fragment is alone in its cell on a clean face, where a film that grows is crowded and rough. Energies are electronic, with no zero-point energy unless they say so. The slab is Co48Si48, with its lowest 48 atoms held, in a cell of 1.17 nm² by 22.5 Å, with a dipole correction. Its k-mesh is 2×2 shifted for structures and 3×3 for energies, which are extrapolated from a Gaussian smearing of 0.2 eV. Each energy had a search for lower electronic states. rev-vdW-DF2's also tested for a magnet, and the other methods have spin only where it found one. Wavenumbers are with the slab held still, so by the reduced mass the stretch of a bond to one of its atoms is too low, by up to about half where that atom is much the lighter. Reactants and products are each at their lowest found, and apart, from runs that aren't among those timed here. Atoms count as bonded within 1.22 times the sum of their covalent radii plus 0.1 Å, and hollows of different stacking aren't told apart.", "search": "The learned potential PET-MAD began 18 scans and 40 guesses with the bonds half made, and refined the lowest, which it also tried at 24 other places. Another learned potential climbed from 32 copies of the lowest tops. DFT tried 2 of the lowest paths, and a lower one may exist. Moves between sites and conformers are taken to be faster than the step. One calculator jumped between all these structures, which is the likely cause of any warning on its trajectory's energy.", "known_errors": ["Against 15 barriers of small molecules on Ru, Rh, Ir and NiAl, derived from measurements (three are those of functionals that match molecular beams, one of them RPBE), the mean absolute error was 0.41 eV (46% of the mean size) in rev-vdW-DF2, 0.50 (55%) in r²SCAN+rVV10, 0.35 (39%) in optB88-vdW and 0.16 (18%) in RPBE. On average rev-vdW-DF2 put the 7 from the gas 0.56 eV (77%) too low, the 5 splittings on the surface 0.29 eV (31%) too low and the 3 recombinations 0.28 eV (22%) too high. In rev-vdW-DF2, 29 differences between them of over 0.2 eV (0.87 on average) were 58% off, and 86% had the right sign. So rev-vdW-DF2 missed our pass mark (0.2 eV and 25%, with differences under 50% off and 85% right in sign). RPBE met it. Trends between faces are barely tested. No measured case had a halogen, a precursor or a large ligand, or was on Mo or a silicide.", "A random 162 steps were searched again on PET-MAD alone, about three times as hard and from another seed. In rev-vdW-DF2 its top was over 0.1 eV lower (about 14% of a typical barrier) in 24, and that much higher in 11. Only 10 of the lower ones were converged saddles that lead to the products, and those were at most 0.5 eV lower.", "As a test of the program alone, VASP made r²SCAN+rVV10 single points on the same structures for 1099 steps of smaller fragments without spin. Its barriers differed from our DFT code's by a mean 0.004 eV (0.6% of their mean size), and by at most 0.03."], "outcome": "The top is a saddle that was converged on DFT's forces, with a negative curvature along its mode. DFT relaxations from its two sides gave the structures before and after it. Those could stop at 0.05 eV/Å, so either may be a shelf and no true minimum.", "top_above_the_reactants_eV": {"rev-vdW-DF2": 1.16, "r²SCAN+rVV10": 1.14, "optB88-vdW": 1.24, "RPBE": 1.36, "range": "0.22 eV, 18% of their mean size (0.10 eV without RPBE)"}, "reaction_energy_eV": {"rev-vdW-DF2": 0.64, "r²SCAN+rVV10": 0.57, "optB88-vdW": 0.7, "RPBE": 0.78, "range": "0.21 eV, 31% of their mean size (0.13 eV without RPBE)", "signs": "agree"}, "rates": {"about": "By transition-state theory, at kT/h over the highest in free energy of the top and the two sides, with no tunnelling, diffusion or count of equivalent paths. Where two fragments meet, a constant is per site, and is to be multiplied by both coverages. The adsorbate's atoms vibrate harmonically on a rigid slab, with imaginary modes and those under 50 cm⁻¹ raised to that, which understates the entropy of what is loosely bound.", "°C": [200, 300, 400], "forward": {"rev-vdW-DF2_zero_point_change_to_the_top_eV": -0.15, "rev-vdW-DF2_prefactor_over_the_top_at_300_°C_per_s": "8.1e+12", "log10_rate_constant_per_s": {"rev-vdW-DF2": [2.1, 4.0, 5.4], "r²SCAN+rVV10": [2.4, 4.3, 5.6], "optB88-vdW": [1.3, 3.4, 4.9], "RPBE": [0.0, 2.3, 3.9], "range": [2.4, 2.0, 1.7], "range_without_RPBE": [1.1, 0.9, 0.7]}}, "backward": {"rev-vdW-DF2_zero_point_change_to_the_top_eV": -0.03, "rev-vdW-DF2_prefactor_over_the_top_at_300_°C_per_s": "8.9e+12", "log10_rate_constant_per_s": {"rev-vdW-DF2": [7.6, 8.6, 9.3], "r²SCAN+rVV10": [7.2, 8.2, 9.0], "optB88-vdW": [7.5, 8.5, 9.2], "RPBE": [7.0, 8.1, 8.8], "range": [0.6, 0.5, 0.5], "range_without_RPBE": [0.4, 0.4, 0.3]}}}, "in_rev-vdW-DF2": {"apart": {"CH2CCHC*": "C to 2 Co and 1 Si; C to 1 Co and 1 Si; C to 1 Co", "CH2CCC*": "C to 2 Co and 1 Si (×2); C to 1 Co and 1 Si; C to 1 Co", "H*": "H to 1 Co and 1 Si"}, "along_the_path": {"before": {"eV_against_the_top_on_the_structures_mesh": -0.46, "parting_C2–H3_Å": 1.16, "bonded": "C to 2 Co and 2 Si; C to 2 Co; H to 1 Co; C to 1 Co and 1 Si; C to 1 Co"}, "top": {"eV_against_the_top_on_the_structures_mesh": 0.0, "parting_C2–H3_Å": 1.81, "bonded": "C to 2 Co and 2 Si; C to 2 Co and 1 Si; H to 1 Co; C to 1 Co and 1 Si; C to 1 Co"}, "after": {"eV_against_the_top_on_the_structures_mesh": -0.17, "parting_C2–H3_Å": 2.74, "bonded": "C to 2 Co and 2 Si; C to 2 Co and 1 Si; H to 1 Co and 1 Si; C to 1 Co and 1 Si; C to 1 Co"}}, "at_the_top": {"bonds_to_the_slab_Å": {"C1–Si(s)": [1.84, 2.0], "C1–Co(s)": [2.09, 2.31], "C2–Co(s)": [1.98, 1.99], "C2–Si(s)": [2.41], "H3–Co(s)": [1.51], "C4–Si(s)": [1.87], "C4–Co(s)": [2.2], "C5–Co(s)": [2.11]}, "own_bonds_Å": {"C1–C2": 1.45, "C2–C4": 1.5, "C4–C5": 1.41, "C5–H6": 1.1, "C5–H7": 1.09}, "bader_charge_e": -2.47, "bader_charges_e": {"C1": -1.36, "C2": -0.24, "H3": -0.08, "C4": -0.74, "C5": -0.13, "H6": 0.03, "H7": 0.04}, "work_function_eV": {"clean": 4.79, "with_it": 4.68}, "d_band_centre_of_the_bonded_atoms_when_clean_eV": -1.12, "largest_move_of_a_slab_atom_Å": 0.4, "wavenumbers_cm-1": "589i 154 241 300 400 422 472 491 553 577 652 673 801 853 1045 1141 1305 1428 1863 3003 3093", "structure_Å": "C1 0.00 0.00 0.62; C2 -1.10 -0.88 0.93; H3 -0.68 -2.55 1.48; C4 -2.52 -0.68 1.35; C5 -3.20 0.35 2.03; H6 -2.63 1.19 2.44; H7 -4.12 0.12 2.56; Co(s) -1.38 -0.27 -0.93; Si(s) 0.79 -1.17 -0.80; Si(s) 0.10 1.78 0.19; Co(s) 2.20 0.41 0.04; Si(s) -3.10 -1.89 0.05; Co(s) -0.83 -2.61 -0.02; Co(s) -3.83 0.48 0.02"}}, "run_times": ["a search for a fragment's poses with the learned potential PET-MAD (103 atoms): 789 s on 16 vCPUs (AMD EPYC).", "a search for a step's saddles with the learned potential PET-MAD (103 atoms): 662 s on 16 vCPUs (AMD EPYC).", "rev-vdW-DF2 search for a saddle and its ends in our DFT code, with the learned potential PET-MAD choosing the steps (103 atoms): 744 s on 16 vCPUs (AMD EPYC).", "rev-vdW-DF2 relaxation of a slab in our DFT code (96 atoms): 26 s on 16 vCPUs (AMD EPYC).", "rev-vdW-DF2 single point on a slab in our DFT code, with a search for lower electronic states, 3 runs (96 to 103 atoms): 20 to 729 s each on 16 vCPUs (AMD EPYC, Intel Xeon).", "r²SCAN+rVV10 single point on a slab in our DFT code, with a search for lower electronic states, 2 runs (96 to 103 atoms): 140 to 232 s each on 16 vCPUs (AMD EPYC).", "optB88-vdW single point on a slab in our DFT code, with a search for lower electronic states, 2 runs (96 to 103 atoms): 38 to 93 s each on 16 vCPUs (AMD EPYC).", "RPBE single point on a slab in our DFT code, with a search for lower electronic states, 2 runs (96 to 103 atoms): 33 to 65 s each on 16 vCPUs (AMD EPYC).", "searches for saddles and their ends with a learned potential, and not DFT (103 atoms): 26 s on one shared H100.", "rev-vdW-DF2 force constants of an adsorbate by finite differences in our DFT code, 2 runs (103 atoms): 325 to 514 s each on 16 vCPUs (AMD EPYC)."]}